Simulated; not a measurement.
{"formula": "Hf2ZrCu6", "space_group": "P6/mmm", "property": "relaxed structure and formation energy", "method": {"name": "r²SCAN", "program": "dft", "known_error": "On alloys and other crystals with few anions or none in our tests, it missed measured formation enthalpies by 0.05 eV per atom and volumes by 1.5% on average. Its competing phases and elements may have used any of our builds. Put on one zero, their energies agreed within 0.13 meV per atom in nine of ten, but about one magnetic run in fifty ended in another state."}, "notes": ["A learned potential took the relaxation's first steps, and DFT finished it. No distortion of lower symmetry was looked for, except any that an order of spins or orbitals brings, so the crystal may be unstable against one.", "The values with spin–orbit coupling rest on a further run, with no atom moved. All the others leave it out.", "The hull is built from a list of measured and predicted phases of these elements, in the same method. Most of those were relaxed by a learned potential and then loosely by DFT, which in a few left the potential's cell as it was.", "In our tests the cohesive energies of 22 transition metals missed by 0.4 eV per atom on average, and a compound carries its elements' errors in proportion.", "The states at the Fermi level are averaged over about 0.1 eV.", "The formation energy is relative to hcp Hf, ω-Zr (lower in r²SCAN than its usual form) and fcc Cu.", "Our list of phases has no other structure of this formula, so none was compared."], "values": {"formation_energy_eV_per_atom": -0.145, "energy_above_hull_meV_per_atom": 39, "cohesive_energy_eV_per_atom": 4.79, "band_gap_eV": 0.0, "states_at_fermi_level_per_eV_per_atom": 0.4, "unenhanced_sommerfeld_coefficient_mJ_per_K2_per_mol_of_atoms": 0.94, "density_g_per_cm3": 10.28, "volume_Å3_per_atom": 14.89, "magnetic_order": "none", "formation_energy_with_spin_orbit_eV_per_atom": -0.144, "band_gap_with_spin_orbit_eV": 0.0, "states_at_fermi_level_with_spin_orbit_per_eV_per_atom": 0.41, "dimensions_of_bonding": 3, "is_polar": false, "nearest_neighbours_Å": {"Cu–Cu": 2.43, "Hf–Cu": 2.83, "Zr–Cu": 2.85}, "neighbours": {"Hf": "12 Cu at 2.83 Å and 2 Hf at 2.86 Å", "Zr": "12 Cu at 2.85 Å and 2 Zr at 2.86 Å", "Cu": "5 Cu (1 at 2.43, 2 at 2.46 and 2 at 2.86 Å), 4 Hf at 2.83 Å and 2 Zr at 2.85 Å"}, "lowest_mixture_of_other_formulas": [{"formula": "Hf7Cu10", "space_group": "Cmce", "share_of_atoms": 0.54, "formation_energy_eV_per_atom": -0.19, "structure_is_from": "the Materials Project"}, {"formula": "Zr14Cu51", "space_group": "P-6", "share_of_atoms": 0.252, "formation_energy_eV_per_atom": -0.176, "structure_is_from": "the Materials Project"}, {"formula": "Zr3Cu8", "space_group": "Pnma", "share_of_atoms": 0.209, "formation_energy_eV_per_atom": -0.181, "structure_is_from": "the Materials Project"}], "energy_above_that_mixture_meV_per_atom": 39}, "structure": {"cell": {"a": 7.355, "c": 2.861}, "sites": [["Hf", "2c", "1/3", "2/3", 0], ["Zr", "1a", 0, 0, 0], ["Cu", "6k", 0.3347, 0, 0.5]], "relaxed_in": "r²SCAN", "before_relaxation": {"source": "a calculated one from the Alexandria database", "space_group": "P6/mmm", "cell": {"a": 7.434, "c": 2.876}, "sites": [["Hf", "2c", "1/3", "2/3", 0], ["Zr", "1a", 0, 0, 0], ["Cu", "6k", 0.3349, 0, 0.5]]}}, "notes_on_the_results": {"notes": ["The relaxed crystal is itself among the listed phases, one from Alexandria.", "No lower state came from starting with parallel or opposed spins. The first, coarse run had moments, which died in the relaxation."]}, "run_times": {"relaxation_and_ground_state": ["The learned potential PET-MAD, first guess at the structure, which DFT may not use (9 atoms): 13 s on 4 vCPUs (AMD EPYC).", "r²SCAN single point, 8 runs: from 11 s (9 atoms, 300 k-points, light settings) to 28 s (18 atoms, 150 k-points, spin-polarised, light settings) on 4 vCPUs (AMD EPYC), summing to 2.2 min.", "r²SCAN single point, 2 runs (18 atoms, 216 k-points, spin-polarised, light settings): 22 to 23 s each on 16 vCPUs (AMD EPYC).", "r²SCAN relaxation, 3 runs (9 atoms): from 11 s (325 k-points, spin-polarised, 5 steps) to 14 s (833 k-points, 4 steps) on 16 vCPUs (AMD EPYC), summing to 37 s.", "r²SCAN single point with band energies (9 atoms, 378 k-points, bands at 164 k-points): 31 s on 4 vCPUs (AMD EPYC).", "r²SCAN single point with density of states (9 atoms, 160 k-points, 1,280-point k-mesh for the density of states): 22 s on 4 vCPUs (AMD EPYC).", "r²SCAN+SOC single point with density of states (9 atoms, 160 k-points, 1,280-point k-mesh for the density of states): 21 s on 16 vCPUs (AMD EPYC).", "Together these used 41 vCPU-minutes."]}}